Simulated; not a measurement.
{"formula": "Sr2YbS3", "space_group": "P-3m1", "property": "plasma frequency and Fermi velocity", "method": {"name": "r²SCAN+rVV10", "program": "The DFT code and BoltzTraP2 26.3.1", "known_error": "In our tests on 28 metals, its plasma frequencies missed the measured ones by 13% in the median and were mostly too high, most of all in the magnets Fe and FeSn, at 1.7 and 2.6 times the measured."}, "notes": ["BoltzTraP2 interpolated the bands from 362 irreducible k-points. The sums over the Fermi surface are at 300 K, without spin–orbit coupling. The plasma frequency is Drude's, unscreened. All electrons are taken to have one mean free path λ, which isn't calculated. Correlations that make electrons heavier are left out.", "r²SCAN+rVV10 puts ytterbium's filled 4f states too high, so the real crystal may be a semiconductor, with no Fermi surface.", "The remaining notes are on the crystal's structure and ground state.", "r²SCAN binds trivalent Yb too weakly, by about 0.6 eV for each Yb atom beyond its usual error, and divalent YbCl₂ by 0.4, in our tests against measurement."], "caution": "The crystal's structure or ground state is in some doubt; see the notes after the results.", "structure": {"cell": {"a": 4.131, "c": 10.199}, "sites": [["Sr", "2d", "1/3", "2/3", 0.3272], ["Yb", "1a", 0, 0, 0], ["S", "1b", 0, 0, 0.5], ["S", "2d", "1/3", "2/3", 0.8496]], "relaxed_in": "r²SCAN+rVV10", "starting_structure": "a calculated one from the Open Quantum Materials Database"}, "values": {"plasma_frequency_eV": 0.95, "rms_fermi_velocity_1e5_m_per_s": 1.63, "resistivity_times_mean_free_path_1e-16_ohm_m2": 162, "lowest_plasma_frequency_eV": 0.92, "highest_plasma_frequency_eV": 0.96, "resistivity_times_mean_free_path_along_best_axis_1e-16_ohm_m2": 147, "resistivity_times_mean_free_path_along_worst_axis_1e-16_ohm_m2": 205}, "ground_state": {"method": "r²SCAN+rVV10", "program": "dft", "energy_above_hull_meV_per_atom": 29, "magnetic_order": "none"}, "notes_on_the_results": {"notes": ["The plasma frequency is 0.96 eV in the ab plane and 0.92 along c, with a root mean square of 0.95. On their own k-mesh, these sums have 0.32 states per eV and atom at the Fermi level.", "The resistivity times λ is 147 × 10⁻¹⁶ Ω m² in the ab plane and 205 along c, with a harmonic mean of 162.", "The remaining notes are on the crystal's structure and ground state.", "r²SCAN puts ytterbium's filled 4f states too high, which often closes a gap. In that functional the crystal's electrons nearly fill whole bands, so the real one may well be a semiconductor.", "Spin–orbit coupling takes the ground state's density of states at the Fermi level from 0.42 to 0.00 per eV per atom."]}, "run_times": {"this_property": ["r²SCAN+rVV10 single point with band energies (6 atoms, 400 k-points, bands at 68 k-points): 19 s on 4 vCPUs (Intel Xeon).", "r²SCAN+rVV10 single point with band energies, 4 runs (6 atoms, 400 k-points): from 6 s (bands at 168 k-points) to 14 s (bands at 362 k-points) on 16 vCPUs (Intel Xeon), summing to 33 s.", "BoltzTraP2, band interpolation and Boltzmann transport, 3 runs (6 atoms, 8 bands): from 5 s (68 irreducible k-points) to 5 s (362 irreducible k-points) on 4 vCPUs (AMD EPYC), summing to 15 s.", "Together these used 11 vCPU-minutes."]}}